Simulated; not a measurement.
{"formula": "BaSb2F12", "space_group": "P-1", "property": "point defect", "of": {"defect": "Si on Sb's site"}, "method": {"name": "r²SCAN+rVV10 supercell at one k-point, searched from several starting structures in PBEsol, relaxed in VASP, given its energies by single points in our DFT code, corrected for its size, and set against HSE06's band edges", "program": "VASP 6.6.1 for the supercells' structures, with our DFT code for their energies, our DFT code for the band edges and the permittivity, and pydefect 0.10.1 for the correction", "known_error": "Twenty-four acceptors' levels were 0.26 eV from measured ones on average, and mostly too deep, and localised holes were up to 0.8 eV too deep; formation energies were 0.5 eV off for Schottky and Frenkel pairs, nearly all in halides, and a like calculation of neutral oxygen vacancies was 0.8 eV off. All those tests but the oxygen vacancies' had VASP's energies for the supercells, and not our DFT code's. The cells weren't relaxed again in our DFT code, which would usually change the energies only slightly. A capture's relaxation and emission peak are more sensitive to that."}, "notes": ["Charges from +1 to −1 were calculated, in a supercell of 60 atoms whose images lie 9.8 Å apart. There, at one mean-value k-point, away from Γ, VASP relaxed ten defect structures with PBEsol, and then, with r²SCAN+rVV10, the best at each charge that the defect held. A relaxation stops, often at its first step in the second functional, once it is predicted to gain under 4 meV more in the first or 8 meV in the second, and that gain is counted. One that runs out of steps may have up to 50 meV left. The size correction (after Kumagai and Oba) uses a static permittivity of 5.1 to 6.2 by axis.", "The remaining notes are on the crystal's structure and ground state.", "The gap of a halide in r²SCAN+rVV10 is typically 25 to 35% too narrow, by our tests."], "caution": "Some of these results are doubtful; see the notes after them.", "values": {"host_band_gap_eV": 7.38, "stable_charges": [0, -1], "further_charges_may_be_stable": true, "transition_levels": [{"charges": "0/-1", "above_valence_band_eV": 4.28, "below_conduction_band_eV": 3.1, "kind": "hole localised at the defect"}], "formation_energy_with_fermi_level_at_valence_band_top_eV": {"0": 0.41, "-1": 4.7}, "formation_energy_with_fermi_level_in_mid_gap_eV": 0.41, "growth_for_these_energies": {"favours_the_defect": "most", "chemical_potentials_from_elements_at_0_K_eV": {"Si": -12.64, "Sb": -9.51}, "in_equilibrium_with": ["F₂ gas at 1000 K and 1 bar", "solid SiF₄ from the Materials Project", "solid BaSiF₆ from the Materials Project"]}, "unpaired_electrons": {"0": 1, "-1": 0}, "capture_of_a_carrier": {"charge_before": 0, "captures": "electron", "zero_phonon_line_eV": 3.1, "relaxation_energy_eV": 2.24, "mean_phonon_energy_meV": 67, "huang_rhys_factor": 33.3, "classical_barrier_to_nonradiative_capture_eV": 0.08, "emission_peak_if_radiative_eV": null, "emission_width_at_300_K_eV": null}}, "structure": {"cell": {"a": 4.916, "b": 4.924, "c": 8.864, "alpha": 101.96, "beta": 91.98, "gamma": 96.94}, "sites": [["Ba", "1a", 0, 0, 0], ["Sb", "2i", 0.4023, 0.3105, 0.7181], ["F", "2i", 0.1253, 0.4637, 0.8501], ["F", "2i", 0.1724, 0.9657, 0.7027], ["F", "2i", 0.2405, 0.4017, 0.547], ["F", "2i", 0.3116, 0.8524, 0.3812], ["F", "2i", 0.3781, 0.336, 0.2176], ["F", "2i", 0.4593, 0.7797, 0.092]], "relaxed_in": "r²SCAN+rVV10", "starting_structure": "a calculated one from the Materials Project"}, "ground_state": {"method": "r²SCAN+rVV10", "program": "our DFT code", "energy_above_hull_meV_per_atom": 0, "magnetic_order": "none"}, "notes_on_the_results": {"notes": ["Aligned by the mean electrostatic potential, HSE06's valence-band top lies 1.13 eV below r²SCAN+rVV10's, and its conduction-band bottom 0.51 eV above r²SCAN+rVV10's, whose gap is 5.75 eV with the supercell's settings. These values leave out spin–orbit coupling, which hardly changes the ground state's gap. Unless it is said below, a deep level stays put while those edges move, so its depth changes by that edge's shift.", "The formation energies and levels are from single points in our DFT code with r²SCAN+rVV10, at the same k-point, on the structures that VASP relaxed: the perfect cell's and the defect's at charges of +1, 0 and −1, and also as the trapped hole distorts it. The elements' energies are our DFT code's too, as the chemical potentials are. The structures, the spins, the orbitals that decide which states count and the relaxation that follows a capture are VASP's. So are r²SCAN's own gap and band edges above, and the energy by which the perfect crystal traps a carrier, which therefore compares only roughly with the energies here.", "At the level (0/−1) the hole is localised on a pair of F that were 2.46 Å apart. Its energy is taken from the orbital that it empties, in the distorted cell with that orbital filled, since r²SCAN would spread it out, and moves with the valence-band top from r²SCAN to HSE06. It isn't known whether the defect can turn positive, since no starting structure put a second hole into the first one's distortion.", "At a charge of −1, it has 6 F at 1.62 to 1.80 Å, where Sb had 6 F at 1.85 to 1.95 Å, and lies 0.3 Å off the site. At a charge of 0 the defect has the localised hole. It is shared by two F, which close from 2.46 to 1.98 Å and hold 52% and 46% of its orbital.", "At a charge of 0 the defect can capture an electron from the conduction-band bottom, which frees 3.10 eV. The atoms then move, by 4.2 amu^½ Å in mass-weighted distance, and give 2.24 eV to phonons, so the emission peaks at 0.87 eV. Of that relaxation, 0.56 eV is the correction for the cell's size, mostly for the ions' polarisation beyond it. The motion and its forces are only those within the cell. By the forces that set off that motion, the phonons' mean energy is 67 meV, and so the Huang–Rhys factor is 33. That makes the band 0.91 eV wide at half its height in the cold, and 0.98 eV at 300 K. The two states' parabolas cross 0.08 eV up, which is the classical barrier to capture without light. Any error in HSE06's gap passes into these energies. Stiff modes rule the phonons' mean energy, so the Huang–Rhys factor is a lower bound. By these energies so much of what the capture frees goes to phonons that it would hardly give light, so its peak and width are only for information. The electron is taken from its band's edge, though by this method it first traps itself in this crystal, by 1.30 eV, which would lower the zero-phonon line by as much. In our tests in GaN, this method's emission peaks were 0.15 to 0.9 eV too low.", "These further numbers aren't settled. A state at a charge of +1 isn't counted, since this method can't put a further, loosely held hole on the same footing as the trapped first one. If it is counted, then by r²SCAN+rVV10's own states, at +1, 0 and −1, without the trapped one, (+1/0) lies 1.11 eV above the valence-band top.", "By this method a hole also traps itself in the perfect crystal, by 1.55 eV, so no more than the rest of its depth binds it to the defect.", "F₂ is taken as no richer than at 1000 K and 1 bar, and all else is at 0 K. With the Fermi level less than 2.69 eV below the conduction-band bottom its energy is below zero, so it would form until it had pushed the Fermi level back.", "Only the nearest neighbours are listed, so longer bonds may be left out. HSE06 often makes so wide a gap too narrow, by a few tenths of an eV or, in the widest, by over 2 eV, so levels may lie further from one edge or both than is given, and one just inside the true gap may be missed. The edges' error also passes into the formation energies of charged states, and of those with a shallow or localised carrier.", "The remaining notes are on the crystal's structure and ground state.", "The crystal's relaxation began in space group P1 with 15 atoms in the primitive cell, and ended within 0.03 Å of the higher symmetry of space group P-1."]}, "run_times": {"this_property": ["Our DFT code, r²SCAN single point (15 atoms, 48 k-points): 14 s on 4 vCPUs (AMD EPYC).", "Our DFT code, r²SCAN single point (15 atoms, 192 k-points): 14 s on 16 vCPUs (AMD EPYC).", "Our DFT code, r²SCAN single point with band energies, 2 runs (15 atoms): 9 s (96 k-points, bands at 4 k-points) and 17 s (48 k-points, bands at 184 k-points) on 16 vCPUs (AMD EPYC).", "Our DFT code, r²SCAN single point with band energies (15 atoms, 48 k-points, bands at 37 k-points): 22 s on 4 vCPUs (AMD EPYC).", "Our DFT code, HSE06 single point with band energies (15 atoms, 24 k-points, bands at 3 k-points): 69 s on 16 vCPUs (AMD EPYC).", "Our DFT code, r²SCAN DFPT Γ-point phonons, permittivity and Born charges with their ground state (15 atoms, 48 k-points, further k-points of its own for the field's response): 32 s on 16 vCPUs (AMD EPYC).", "pydefect, finite-size charge corrections, 21 runs: 2 to 4 s each on 4 vCPUs (AMD EPYC), summing to 62 s.", "Our DFT code, r²SCAN+rVV10 single point, 5 runs (60 atoms, 1 k-point): from 35 s (charged cell) to 84 s (spin-polarised, charged cell) on 4 vCPUs (Intel Xeon), summing to 4.9 min.", "Our DFT code, r²SCAN+rVV10 single point with band energies, 2 runs (15 atoms, 96 k-points): 45 s (bands at 4 k-points) and 71 s (bands at 14 k-points) on 4 vCPUs (Intel Xeon).", "Its runs, timed or not, include those on the perfect crystal, and any on an element, but not those behind its hull of competing phases."]}}